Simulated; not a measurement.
{"formula": "Sr2NiSbO6", "space_group": "I4/m", "property": "magnetocrystalline anisotropy and orbital moments", "method": {"name": "r²SCAN with spin–orbit coupling", "program": "dft", "known_error": "Our tests hardly cover such a crystal, and so don't give its error."}, "notes": ["None of the insulators with first-row d³ or high-spin d⁵ ions that we set against measurement had a measured anisotropy over 0.3 meV per magnetic atom. Where the calculated one was larger, PBE and r²SCAN have differed by as much as a factor of two or three.", "The finest k-mesh has 432 points, with a smearing of 0.05 eV.", "The anisotropy is for 0 K, and includes the dipolar energy.", "The remaining notes are on the crystal's structure and ground state.", "In our tests on oxides, the gap in r²SCAN with a U missed measured ones by 0.5 eV on average, and was about as often too wide as too narrow.", "r²SCAN+U can choose the wrong magnetic order, or give one to a crystal that really has none."], "caution": "Some of these results are doubtful; see the notes after them.", "structure": {"cell": {"a": 5.434, "c": 8.236}, "sites": [["Sr", "4d", 0, 0.5, 0.25], ["Ni", "2a", 0, 0, 0], ["Sb", "2b", 0, 0, 0.5], ["O", "4e", 0, 0, 0.2621], ["O", "8h", 0.1995, 0.2904, 0]], "relaxed_in": "r²SCAN+U (U = 2.4 eV on Ni)", "starting_structure": "a calculated one from the Alexandria database"}, "values": {"spin_magnetisation_T": 0.1}, "ground_state": {"method": "r²SCAN+U", "program": "dft", "energy_above_hull_meV_per_atom": 37, "magnetic_order": "ferromagnetic"}, "notes_on_the_results": {"notes": ["These values may be far off, even in sign, since it is an insulator whose Ni has 4 of one spin's d orbitals, and 3 of the other's, over 80% full.", "The anisotropy is from self-consistent runs with spin–orbit coupling, since second variation fails for it. In r²SCAN, without the coupling, the spin moments within atomic spheres are Ni 0.94 μB. This calculation leaves out the U, so its moments and gap differ from the ground state's. Without spin–orbit coupling, and on a rough k-mesh, the gap is about 0.3 eV. With the coupling, the narrowest in the self-consistent runs is 0.23 eV.", "The spins come out lying in the plane at right angles to c. Along c they cost 0.42 meV per magnetic atom more, so K = −0.56 MJ/m³.", "No orbital moments are given, since they come from second variation, which fails for this crystal.", "The anisotropy field 2|K|/M would be 14.7 T, but no field, magnetic hardness or energy product is given as a value where μ₀M is under 0.2 T.", "The remaining notes are on the crystal's structure and ground state.", "The gap depends on the magnetic order: on the k-points of the final runs in r²SCAN+U, an order with opposed spins at +10.1 meV per Ni has a gap about 0.3 eV wider than the given order's."]}, "run_times": {"this_property": ["r²SCAN single point with force-theorem magnetic anisotropy, stopped by an error (10 atoms, 5×5×5 k-mesh, spin-polarised): 16 s on 16 vCPUs (AMD EPYC).", "r²SCAN single point (10 atoms, 5×5×5 k-mesh, spin-polarised): 20 s on 4 vCPUs (AMD EPYC).", "pymatgen, Ewald sums of magnetic dipoles: 1 s on 4 vCPUs (AMD EPYC).", "r²SCAN+SOC single point, 3 runs (10 atoms, 5×5×5 k-mesh): 57 to 95 s each on 4 vCPUs (AMD EPYC), summing to 4.1 min.", "r²SCAN+SOC single point, 3 runs (10 atoms, 432 k-points): 63 s to 2.1 min each on 16 vCPUs (AMD EPYC), summing to 5.2 min.", "Together these used 1.8 vCPU-hours."]}}